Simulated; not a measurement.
{"formula": "HfTi2PdN", "space_group": "P4/mmm", "property": "relaxed structure and formation energy", "method": {"name": "r²SCAN", "program": "dft", "known_error": "On compounds other than oxides and halides in our tests, it missed measured formation enthalpies by 0.06 eV per atom and volumes by 1.6% on average. Its competing phases and elements may have used any of our builds. Put on one zero, their energies agreed within 0.13 meV per atom in nine of ten, but about one magnetic run in fifty ended in another state."}, "notes": ["A learned potential took the relaxation's first steps, and DFT finished it. No distortion of lower symmetry was looked for, except any that an order of spins or orbitals brings, so the crystal may be unstable against one.", "The values with spin–orbit coupling rest on a further run, with no atom moved. All the others leave it out.", "The hull is built from a list of measured and predicted phases of these elements, in the same method. Most of those were relaxed by a learned potential and then loosely by DFT, which in a few left the potential's cell as it was.", "In our tests the cohesive energies of 22 transition metals missed by 0.4 eV per atom on average, and a compound carries its elements' errors in proportion.", "The states at the Fermi level are averaged over about 0.1 eV.", "Our list of phases has no other structure of this formula, so none was compared."], "values": {"formation_energy_eV_per_atom": -1.086, "energy_above_hull_meV_per_atom": 62, "cohesive_energy_eV_per_atom": 6.01, "band_gap_eV": 0.0, "states_at_fermi_level_per_eV_per_atom": 0.47, "unenhanced_sommerfeld_coefficient_mJ_per_K2_per_mol_of_atoms": 1.1, "density_g_per_cm3": 8.91, "volume_Å3_per_atom": 14.71, "magnetic_order": "none", "formation_energy_with_spin_orbit_eV_per_atom": -1.087, "band_gap_with_spin_orbit_eV": 0.0, "states_at_fermi_level_with_spin_orbit_per_eV_per_atom": 0.46, "dimensions_of_bonding": 3, "is_polar": false, "nearest_neighbours_Å": {"Ti–N": 2.05, "Hf–N": 2.18, "Hf–Pd": 2.9}, "neighbours": {"Hf": "2 N at 2.18 Å (180° apart), 4 Pd at 2.90 Å and 8 Ti at 3.00 Å", "Ti": "2 N at 2.05 Å (180° apart), 4 Ti at 2.90 Å, 4 Hf at 3.00 Å and 4 Pd at 3.00 Å", "Pd": "4 Hf at 2.90 Å and 8 Ti at 3.00 Å [cuboctahedron]", "N": "4 Ti at 2.05 Å and 2 Hf at 2.18 Å [NTi₄Hf₂ octahedron]"}, "lowest_mixture_of_other_formulas": [{"formula": "Ti2N", "space_group": "P4_2/mnm", "share_of_atoms": 0.6, "formation_energy_eV_per_atom": -1.458, "structure_is_from": "the Materials Project"}, {"formula": "HfPd", "space_group": "Cmcm", "share_of_atoms": 0.4, "formation_energy_eV_per_atom": -0.684, "structure_is_from": "the Materials Project"}], "energy_above_that_mixture_meV_per_atom": 62}, "structure": {"cell": {"a": 4.102, "c": 4.369}, "sites": [["Hf", "1a", 0, 0, 0], ["Ti", "2e", 0, 0.5, 0.5], ["Pd", "1c", 0.5, 0.5, 0], ["N", "1b", 0, 0, 0.5]], "relaxed_in": "r²SCAN", "before_relaxation": {"source": "a calculated one from the Alexandria database", "space_group": "P4/mmm", "cell": {"a": 4.114, "c": 4.403}, "sites": [["Hf", "1a", 0, 0, 0], ["Ti", "2e", 0, 0.5, 0.5], ["Pd", "1c", 0.5, 0.5, 0], ["N", "1b", 0, 0, 0.5]]}}, "notes_on_the_results": {"notes": ["The formation energy is relative to hcp Hf, ω-Ti (lower in r²SCAN than its usual form), fcc Pd (ferromagnetic in r²SCAN, unlike the real metal; the moments lower that metal by about 10 meV per Pd atom) and N₂ molecules.", "No lower state came from starting with parallel or opposed spins. The first, coarse run had moments, which died in the relaxation."]}, "run_times": {"relaxation_and_ground_state": ["The learned potential PET-MAD, first guess at the structure, which DFT may not use (5 atoms): 13 s on 4 vCPUs (AMD EPYC).", "r²SCAN single point, 11 runs: from 6 s (5 atoms, 432 k-points, light settings) to 27 s (10 atoms, 216 k-points, spin-polarised, light settings) on 4 vCPUs (AMD EPYC), summing to 2.4 min.", "r²SCAN relaxation, 2 runs (5 atoms, 490 k-points, spin-polarised, 5 steps): 18 to 19 s each on 4 vCPUs (AMD EPYC).", "r²SCAN single point with band energies (5 atoms, 588 k-points, bands at 283 k-points): 9 s on 4 vCPUs (AMD EPYC).", "r²SCAN single point with density of states (5 atoms, 250 k-points, 2,000-point k-mesh for the density of states): 14 s on 4 vCPUs (AMD EPYC).", "r²SCAN+SOC single point with density of states (5 atoms, 250 k-points, 2,000-point k-mesh for the density of states): 14 s on 16 vCPUs (AMD EPYC).", "Together these used 18 vCPU-minutes."]}}